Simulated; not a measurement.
{"formula": "TlNCl", "space_group": "Immm", "property": "Bader charges", "method": {"name": "r²SCAN+rVV10, with Bader's analysis of the density", "program": "our DFT code", "known_error": "In our tests on over 100 crystals, our DFT code's and VASP's mean charges of an element differed by 0.01 e in the median, and by about 0.3 e at most, in perchlorates, where our DFT code's match a calculation with all the electrons."}, "notes": ["A Bader charge is not an oxidation state: in a salt it's usually smaller, and in an alloy it also counts how the atoms share the space.", "Our own script averages the atoms' charges, and gives any maximum of the density on a bond between two like atoms of a non-metal or metalloid to those atoms.", "The values leave out spin–orbit coupling.", "The remaining notes are on the crystal's structure and ground state.", "Without spin–orbit coupling, the gap in r²SCAN+rVV10 of a halide of Tl or Pb is typically about 10% too narrow."], "values": {"mean_charges_e": {"Tl": 0.72, "N": -0.02, "Cl": -0.7}, "mean_basin_volumes_Å3": {"Tl": 33.6, "N": 19.0, "Cl": 29.7}}, "structure": {"cell": {"a": 4.192, "b": 4.444, "c": 18.12}, "sites": [["Tl", "4i", 0, 0, 0.3494], ["N", "4g", 0, 0.1231, 0], ["Cl", "4i", 0, 0, 0.1889]], "relaxed_in": "r²SCAN+rVV10", "starting_structure": "a calculated one from the Open Quantum Materials Database"}, "ground_state": {"method": "r²SCAN+rVV10", "program": "our DFT code", "energy_above_hull_meV_per_atom": 48, "magnetic_order": "none"}, "notes_on_the_results": {"notes": ["The basins leave out 2% of the cell, where the density is under 0.001 electrons per bohr³.", "The remaining notes are on the crystal's structure and ground state.", "The crystal's relaxation began in space group C2/m with 6 atoms in the primitive cell, and ended within 0.03 Å of the higher symmetry of space group Immm."]}, "run_times": {"this_property": ["Our DFT code, r²SCAN+rVV10 single point with Bader charges (6 atoms, 243 k-points): 16 s on 4 vCPUs (Intel Xeon)."]}}